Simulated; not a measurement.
{"formula": "CeMnGe", "space_group": "P4/nmm", "property": "surface energy and work function", "of": {"face": "(1 0 0)", "termination": "CeMnGe, with CeMnGe at 2.09 Å beneath it as cut"}, "method": {"name": "r²SCAN on a slab", "program": "dft"}, "notes": ["The slab is bare and stoichiometric. A learned potential (PET-OMat) chose its cut and starting positions, from which r²SCAN relaxed it.", "The remaining notes are on the crystal's structure and ground state.", "r²SCAN leaves the 4f electron of trivalent Ce at the Fermi level, which can make an insulator a metal. A partly filled 4f shell has several states in r²SCAN, and a calculation can end in one that is up to 0.1 eV per atom above the lowest.", "r²SCAN can give a metal moments that are too large, or that the real one lacks, and can choose the wrong order.", "r²SCAN's large moments on Mn made several metals' volumes over 5% too large in our tests."], "caution": "Some of these results are doubtful; see the notes after them.", "structure": {"origin_choice": 2, "cell": {"a": 4.205, "c": 7.432}, "sites": [["Ce", "2c", 0.25, 0.25, 0.3401], ["Mn", "2a", 0.75, 0.25, 0], ["Ge", "2c", 0.25, 0.25, 0.7895]], "relaxed_in": "r²SCAN", "starting_structure": "a calculated one from the Materials Project", "slab": {"atoms": 36, "thickness_A": 12.5, "surface_cell": {"a": 4.23, "b": 14.86, "gamma": 90.0}}}, "values": {"surface_energy_J_per_m2": null, "work_function_eV": null}, "ground_state": {"method": "r²SCAN", "program": "dft", "energy_above_hull_meV_per_atom": 0, "magnetic_order": "antiferromagnetic"}, "notes_on_the_results": {"notes": ["The slab, or the cell that it's set against, may not have kept the crystal's state of spins and orbitals. So its figures are unreliable, and none is given as a value.", "The cut breaks 12.7 Ce–Ge (3.13 Å), 6.4 Ce–Ce (3.81 Å), 6.4 Ce–Mn (3.26 Å), 6.4 Mn–Ge (2.63 Å) and 6.4 Mn–Mn (2.97 Å) bonds per nm², for the two new faces together.", "The remaining notes are on the crystal's structure and ground state.", "In its magnetic order, a distortion strains the crystal by up to 0.7% and shifts atoms by up to 0.03 Å, which is averaged out in the structure that is given."], "on_the_method": {"known_error": "None applies, since it gives no value."}}, "run_times": {"this_property": ["The learned potential PET-OMat, first guess at the structure, which DFT may not use (12 atoms): 10 s on 4 vCPUs (AMD EPYC).", "The learned potential PET-OMat, screening and relaxations of candidate slabs, 3 runs (at most 96 atoms): from 47 s (1 face) to 3.3 min (12 faces) on 16 vCPUs (AMD EPYC), summing to 5.2 min.", "r²SCAN relaxation in a fixed cell, 2 runs (spin-polarised, cell with vacuum): 2.6 min (12 atoms, 81 k-points, 4 steps) and 36 min (36 atoms, 27 k-points, 7 steps) on 16 vCPUs (AMD EPYC).", "r²SCAN relaxation in a fixed cell (36 atoms, 27 k-points, spin-polarised, cell with vacuum, 8 steps): 2.7 h on 32 vCPUs (AMD EPYC).", "r²SCAN single point, 4 runs (12 atoms, spin-polarised): from 2.0 min (845 k-points) to 3.8 min (936 k-points) on 16 vCPUs (AMD EPYC), summing to 11 min.", "r²SCAN single point, 2 runs (36 atoms, 52 k-points, spin-polarised, cell with vacuum): 1.9 to 3.3 h each on 32 vCPUs (Intel Xeon).", "r²SCAN single point, with its SCF unconverged, 2 runs (36 atoms, 52 k-points, spin-polarised, cell with vacuum): 33 to 61 min each on 16 vCPUs (AMD EPYC).", "r²SCAN relaxation in a fixed cell, with its SCF unconverged, 2 runs (36 atoms, 27 k-points, spin-polarised, cell with vacuum): 23 to 39 min each on 16 vCPUs (AMD EPYC).", "r²SCAN relaxation in a fixed cell, unfinished (36 atoms, 27 k-points, spin-polarised, cell with vacuum): 5.0 h on 32 vCPUs (AMD EPYC).", "Together these used 469 vCPU-hours.", "These runs were for 4 cuts of its faces together."]}}